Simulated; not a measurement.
{"formula": "NaBi3O4Cl2", "space_group": "Amm2", "property": "Bader charges", "method": {"name": "r²SCAN, with Bader's analysis of the density", "program": "our DFT code", "known_error": "In our tests on over 100 crystals, our DFT code's and VASP's mean charges of an element differed by 0.01 e in the median, and by about 0.3 e at most, in perchlorates, where our DFT code's match a calculation with all the electrons."}, "notes": ["A Bader charge is not an oxidation state: in a salt it's usually smaller, and in an alloy it also counts how the atoms share the space.", "Our own script averages the atoms' charges, and gives any maximum of the density on a bond between two like atoms of a non-metal or metalloid to those atoms.", "The values leave out spin–orbit coupling.", "The remaining notes are on the crystal's structure and ground state.", "With spin–orbit coupling a gap in r²SCAN is usually too narrow, so it needn't be nearer the real one than the gap without."], "values": {"mean_charges_e": {"Na": 0.89, "Bi": 1.89, "O": -1.25, "Cl": -0.79}, "mean_basin_volumes_Å3": {"Na": 9.1, "Bi": 20.0, "O": 13.8, "Cl": 30.6}}, "structure": {"cell": {"a": 5.503, "b": 5.513, "c": 12.218}, "sites": [["Na", "2a", 0, 0, 0], ["Bi", "2a", 0, 0, 0.3071], ["Bi", "2b", 0.5, 0, 0.492], ["Bi", "2b", 0.5, 0, 0.808], ["O", "8f", 0.2572, 0.2419, 0.3969], ["Cl", "2a", 0, 0, 0.6522], ["Cl", "2b", 0.5, 0, 0.1423]], "relaxed_in": "r²SCAN", "starting_structure": "a calculated one from the Materials Project"}, "ground_state": {"method": "r²SCAN", "program": "our DFT code", "energy_above_hull_meV_per_atom": 0, "magnetic_order": "none"}, "notes_on_the_results": {"notes": ["The remaining notes are on the crystal's structure and ground state.", "Without spin–orbit coupling, a wide gap in r²SCAN of an oxide of Bi is typically within about 10% of the measured edge of absorption."]}, "run_times": {"this_property": ["Our DFT code, r²SCAN single point with Bader charges (10 atoms, 200 k-points): 21 s on 4 vCPUs (Intel Xeon)."]}}